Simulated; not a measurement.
{"formula": "C8H20AlNO", "space_group": "P-1", "property": "spin–orbit splittings at the band edges", "method": {"name": "r²SCAN with spin–orbit coupling", "program": "dft", "known_error": "In our tests on 11 semiconductors with no atom heavier than tellurium, r²SCAN's split-off energies were typically 5% under the measured ones (in Carrier and Wei, arXiv:cond-mat/0403409), while its gaps are usually too narrow, and its spin splittings have had only one test against measurement (Sakano et al., arXiv:1205.3005)."}, "notes": ["The bands, and so the gap, were made self-consistent with spin–orbit coupling, with no atom moved.", "The crystal has an inversion, which with time reversal keeps every level twofold, so no band's spins are split.", "Coordinates of k are in the reciprocal axes of the conventional cell.", "The remaining notes are on the crystal's structure and ground state.", "In a crystal of molecules, the gap in r²SCAN+rVV10 was typically 35 to 45% narrower than by G₀W₀ in our tests."], "structure": {"cell": {"a": 7.793, "b": 8.065, "c": 9.274, "alpha": 67.19, "beta": 84.56, "gamma": 69.69}, "sites": [["N", "2i", 0.2442, 0.4278, 0.2089], ["H", "2i", 0.0331, 0.1918, 0.3932], ["H", "2i", 0.0405, 0.585, 0.3185], ["H", "2i", 0.0537, 0.797, 0.0365], ["H", "2i", 0.0923, 0.3037, 0.5025], ["H", "2i", 0.0806, 0.8919, 0.1714], ["H", "2i", 0.1641, 0.8318, 0.7917], ["H", "2i", 0.2043, 0.0583, 0.5453], ["H", "2i", 0.2495, 0.1219, 0.9344], ["H", "2i", 0.2745, 0.7852, 0.0802], ["H", "2i", 0.2799, 0.7056, 0.6728], ["H", "2i", 0.2619, 0.6926, 0.4116], ["H", "2i", 0.2587, 0.0758, 0.2053], ["H", "2i", 0.2792, 0.2672, 0.7431], ["H", "2i", 0.3158, 0.4427, 0.4967], ["H", "2i", 0.3837, 0.6578, 0.8509], ["H", "2i", 0.41, 0.231, 0.3967], ["H", "2i", 0.437, 0.2027, 0.8938], ["H", "2i", 0.4272, 0.9431, 0.3596], ["H", "2i", 0.4434, 0.5453, 0.3399], ["H", "2i", 0.4742, 0.109, 0.1839], ["Al", "2i", 0.1566, 0.4812, 0.9019], ["C", "2i", 0.1435, 0.7761, 0.1294], ["C", "2i", 0.1466, 0.1969, 0.45], ["C", "2i", 0.1727, 0.5858, 0.265], ["C", "2i", 0.2518, 0.6914, 0.7944], ["C", "2i", 0.2905, 0.2457, 0.8664], ["C", "2i", 0.2948, 0.2354, 0.3348], ["C", "2i", 0.3069, 0.5628, 0.3864], ["C", "2i", 0.3678, 0.0828, 0.2659], ["O", "2i", 0.0999, 0.446, 0.1082]], "relaxed_in": "r²SCAN+rVV10", "starting_structure": "a measured one from the Crystallography Open Database"}, "values": {"r²SCAN_gap_without_the_coupling_eV": 5.02, "r²SCAN_gap_with_the_coupling_eV": 5.02, "valence_top_at": "near k = (0.54, 0.25, 0.04)", "conduction_bottom_at": "Γ", "valence_spin_splitting_meV": 0, "valence_spin_splitting_coefficient_α_eV_Å": 0, "conduction_spin_splitting_meV": 0, "conduction_spin_splitting_coefficient_α_eV_Å": 0}, "ground_state": {"method": "r²SCAN+rVV10", "program": "dft", "energy_above_hull_meV_per_atom": 201, "magnetic_order": "none"}, "notes_on_the_results": {"notes": ["Without the coupling, neither edge is a threefold level that lies clear of the other bands, so no split-off energy is given.", "The remaining notes are on the crystal's structure and ground state.", "Its volume ends 5% smaller than in the measured structure from which it began. The calculation leaves out thermal and zero-point expansion."]}, "run_times": {"this_property": ["r²SCAN single point, 2 runs (62 atoms): 6 s (18 k-points) and 20 s (80 k-points) on 16 vCPUs (AMD EPYC).", "r²SCAN single point with band energies, 2 runs (62 atoms, 18 k-points): 9 s (bands at 22 k-points) and 19 s (bands at 106 k-points) on 16 vCPUs (AMD EPYC).", "r²SCAN+SOC single point with band energies (62 atoms, 18 k-points, with a search for the band edges over many further k-points): 21 s on 16 vCPUs (AMD EPYC).", "Together these used 20 vCPU-minutes."]}}